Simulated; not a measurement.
{"formula": "Na3LiH4", "space_group": "Cmmm", "property": "orbital make-up of the electronic states", "method": {"name": "r²SCAN, with Löwdin's projections of the states", "program": "our DFT code", "known_error": "In our tests on 61 crystals, our DFT code and VASP agreed within 0.05 eV on a centre and 1 point on a share nine times in ten, but another choice of orbitals often changes a share by 10 to 60% of itself, and typically moves a centre by 0.1 eV, or by 0.3 for an early metal's d and 0.7 for a metal's p."}, "notes": ["Our DFT code projects the states on free atoms' orbitals, made orthogonal by Löwdin's method, and our own script averages over energy, so counts and shares are approximate.", "A shell's centre is the mean energy of the middle 80% of its filled states, over all its element's atoms, and its marks are the means around their 10% and 90% points. Its count includes its share of the bonds, so a formally empty shell has one too.", "Energies are from the valence-band top, and states are counted down to −12 eV. A shell may have gaps between its marks, so its centre is a mean and needn't be a level. Weight in a distant band can pull a mark far out, and the centre too.", "The shares of the highest filled and the lowest empty state are means over any states that are degenerate with them. Those within 0.3 eV can differ, since a flatter band nearby can outweigh that state.", "The remaining notes are on the crystal's structure and ground state.", "The gap in r²SCAN is typically 20 to 30% too narrow, by our tests."], "caution": "Some of these results are doubtful; see the notes after them.", "structure": {"cell": {"a": 6.557, "b": 9.249, "c": 3.278}, "sites": [["Na", "2a", 0, 0, 0], ["Na", "4f", 0.25, 0.25, 0.5], ["Li", "2b", 0.5, 0, 0], ["H", "4h", 0.2661, 0, 0.5], ["H", "4i", 0, 0.26, 0]], "relaxed_in": "r²SCAN", "starting_structure": "a calculated one from the Alexandria database"}, "values": {"filled_shells": {"H 1s": {"electrons_per_atom": 1.6, "centre_eV": -1.08, "lower_mark_eV": -2.5, "upper_mark_eV": -0.3}}, "shares_within_0.3_eV_of_the_valence_band_top_percent": {"H 1s": 96, "the rest": 4}, "shares_within_0.3_eV_of_the_conduction_band_bottom_percent": {"H 1s": 2, "the rest": 98}, "shares_of_the_highest_filled_state_percent": {"H 1s": 98, "the rest": 2}, "shares_of_the_lowest_empty_state_percent": {"H 1s": 1, "the rest": 99}}, "ground_state": {"method": "r²SCAN", "program": "our DFT code", "energy_above_hull_meV_per_atom": 34, "magnetic_order": "none"}, "notes_on_the_results": {"notes": ["The rest of the states lies in shells that aren't named, such as most elements' outer s, or in no orbital, as between the atoms. At the conduction-band bottom it is so large that the named shells are a poor description. Most metals' empty p shells aren't projected on, so their neighbours' counts and shares take in part of that weight."]}, "run_times": {"this_property": ["Our DFT code, r²SCAN single point with density of states (8 atoms, 200 k-points, 2,057-point k-mesh for the density of states): 8 s on 16 vCPUs (Intel Xeon)."]}}